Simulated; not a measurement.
{"formula": "CsICl6", "space_group": "C2/c", "property": "relaxed structure and formation energy", "method": {"name": "r²SCAN+rVV10", "program": "dft"}, "notes": ["A learned potential took the relaxation's first steps, and DFT finished it. No distortion of lower symmetry was looked for, except any that an order of spins or orbitals brings, so the crystal may be unstable against one.", "The values with spin–orbit coupling rest on a further run, with no atom moved. All the others leave it out.", "The hull is built from a list of measured and predicted phases of these elements, in the same method. Most of those were relaxed by a learned potential and then loosely by DFT, which in a few left the potential's cell as it was.", "A label such as Cl1 counts that element's sites, in the structure's order.", "The formation energy is relative to bcc Cs, solid I₂ and Cl₂ molecules.", "The gap of a halide in r²SCAN+rVV10 is typically 25 to 35% too narrow, by our tests.", "With spin–orbit coupling a gap in r²SCAN+rVV10 is usually too narrow, so it needn't be nearer the real one than the gap without."], "caution": "Some of these results are doubtful; see the notes after them.", "structure": {"cell": {"a": 12.303, "b": 6.361, "c": 12.362, "beta": 101.4}, "sites": [["Cs", "4e", 0, 0.1044, 0.25], ["I", "4c", 0.25, 0.25, 0], ["Cl", "8f", 0.0727, 0.3936, 0.891], ["Cl", "8f", 0.1477, 0.0701, 0.5385], ["Cl", "8f", 0.2129, 0.4215, 0.1708]], "relaxed_in": "r²SCAN+rVV10", "before_relaxation": {"source": "a guess, made by putting other elements into another crystal's structure, and relaxing or resizing it with learned potentials", "space_group": "C2/c", "cell": {"a": 12.543, "b": 6.652, "c": 12.687, "beta": 102.64}, "sites": [["Cs", "4e", 0, 0.1147, 0.25], ["I", "4c", 0.25, 0.25, 0], ["Cl", "8f", 0.0727, 0.3836, 0.8921], ["Cl", "8f", 0.1516, 0.0572, 0.5398], ["Cl", "8f", 0.2165, 0.4154, 0.1669]]}}, "values": {"formation_energy_eV_per_atom": -0.889, "energy_above_hull_meV_per_atom": 0, "cohesive_energy_eV_per_atom": 2.15, "band_gap_eV": 2.5, "gap_is_direct": false, "least_direct_gap_eV": 2.64, "density_g_per_cm3": 3.31, "volume_Å3_per_atom": 29.64, "magnetic_order": "none", "formation_energy_with_spin_orbit_eV_per_atom": -0.882, "band_gap_with_spin_orbit_eV": 2.19, "least_direct_gap_with_spin_orbit_eV": 2.32, "dimensions_of_bonding": 3, "is_polar": false, "nearest_neighbours_Å": {"I–Cl": 2.49, "Cs–Cl": 3.59}, "neighbours": {"Cs": "12 Cl at 3.59 to 3.68 Å [CsCl₁₂ anticuboctahedron]", "I": "6 Cl (2 at 2.49 and 4 at 2.50 Å) [ICl₆ octahedron]", "Cl1": "1 I at 2.50 Å and 2 Cs at 3.64 and 3.66 Å", "Cl2": "1 I at 2.49 Å and 2 Cs at 3.64 and 3.68 Å", "Cl3": "1 I at 2.50 Å and 2 Cs at 3.59 and 3.66 Å"}, "lowest_mixture_of_other_formulas": [{"formula": "CsICl4", "space_group": "C2/c", "share_of_atoms": 0.75, "formation_energy_eV_per_atom": -1.102, "structure_is_from": "Alexandria"}, {"formula": "Cl2", "space_group": "Cmce", "share_of_atoms": 0.25, "formation_energy_eV_per_atom": -0.207, "structure_is_from": "the Materials Project"}], "energy_above_that_mixture_meV_per_atom": -11}, "notes_on_the_results": {"notes": ["Learned potentials relaxed some other structures of this formula and put them higher, and DFT didn't calculate them, so one may still be lower.", "No moments survive from a start with parallel spins.", "The band gap is indirect, from the zone-boundary point k = (1, 0, 0) to Γ. The least direct gap lies at the zone-boundary point k = (1, 0, 0). Here k is in the reciprocal axes of the conventional cell."], "on_the_method": {"known_error": "On compounds with a large volume per atom in our tests, it missed measured formation enthalpies by 0.06 eV per atom and volumes by 1.7% on average. Its competing phases and elements may have used any of our builds. Put on one zero, their energies agreed within 0.13 meV per atom in nine of ten, but about one magnetic run in fifty ended in another state."}}, "run_times": {"relaxation_and_ground_state": ["The learned potential PET-MAD, first guess at the structure, which DFT may not use (16 atoms): 18 s on 4 vCPUs (AMD EPYC).", "r²SCAN+rVV10 single point, 2 runs (16 atoms): 9 s (80 k-points) and 11 s (24 k-points, spin-polarised) on 16 vCPUs (Intel Xeon).", "r²SCAN+rVV10 single point (16 atoms, 15 k-points): 13 s on 4 vCPUs (Intel Xeon).", "r²SCAN+rVV10 relaxation (16 atoms, 24 k-points, 5 steps): 11 s on 16 vCPUs (Intel Xeon).", "r²SCAN+rVV10 single point with band energies (16 atoms, 24 k-points, bands at 63 k-points): 19 s on 16 vCPUs (Intel Xeon).", "r²SCAN+rVV10 single point with band energies (16 atoms, 24 k-points, bands at 10 k-points): 22 s on 4 vCPUs (Intel Xeon).", "r²SCAN+rVV10+SOC single point with band energies, 2 runs (16 atoms, 15 k-points): 25 s (with a search for the band edges over many further k-points) and 28 s (bands at 10 k-points) on 16 vCPUs (Intel Xeon).", "Together these used 31 vCPU-minutes."]}}